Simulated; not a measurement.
{"material": "amorphous Ga₀.₈Al₀.₂O₁.₅ on GaN", "family": "amorphous insulators on GaN and silicon carbide", "design": {"channel": "GaN", "host": "Ga", "guest": "Al", "share": 0.2, "nitrogen": 0}, "what": "one periodic stack of amorphous Ga₀.₈Al₀.₂O₁.₅ and GaN(0001), with two interfaces", "formula": "Al10Ga160H18N120O84", "method": "Quenched from the melt with the learned potential PET-MAD, and partly relaxed in r²SCAN with the channel's inner planes held. The barriers use this stack's line-up, HSE06 edges for the channel, and dielectric-dependent PBE0 edges for the vibrating glass. The channel is two mirrored halves, whose backs are capped with hydrogen and face each other across a gap.", "check_against_measurements": {"summary": "Barriers for holes were compared with 18 photoemission values from three groups, mostly of simple oxides on GaN. A change of insulator within one group's values was 0.63 eV off, against 1.03 eV for predicting no change, but among the metal oxides alone it was hardly better than predicting no change. Barriers for electrons failed the same check (1.6 eV off, no better than no change), and oxynitrides, the interface's own dipole and the other properties are unchecked.", "properties": {"barrier for holes": {"bar": "missed, with an error in a change of 0.63 eV, where 0.5 was allowed and predicting no change gives 1.03", "least_change_taken_as_resolved": "0.65 eV"}}, "failed": {"barrier for electrons": "an error in a change of 1.63 eV, against a bar of 0.50 and 1.60 for predicting no change"}}, "known_limit": "Against 12 measured cases on GaN and SiC, ten of this method's conduction edges were within about 0.8 eV, as often high as low. MgO's was about 3 eV too low, and that of an oxide of Al and Ti 1.5 eV too high. So a change in the barrier for electrons between insulators was no better than predicting none.", "caveats": ["By our own rule, a cell is partly crystallised if its cations' strongest Bragg peak is over half a perfect crystal's. Glassy ones have 0.15 to 0.4 of it, and some lie between.", "The hybrid's gaps of these glasses can miss those of real films by about 2 eV either way. Silica's is 9.9 eV against a measured 8.9 (Afanas'ev and Stesmans, 2000), and MgO's barriers on GaN are 2.3 eV for holes and 0.1 for electrons, against a measured 1.2 and 2.8 (Supardan and colleagues, 2019)."], "against_photoemission": "This very pair wasn't compared. In the check's Ga₂O₃ on GaN, the insulator's conduction edge over the channel's valence edge is 0.38 eV below one group's measured value, and the barrier for holes is within 0.1 eV of one group's measured value. This design may miss by another amount.", "quench_ps": 13.8, "partly_crystallised": false, "strongest_bragg_peak_of_the_cations": 0.267, "barriers_ev": {"electrons": 0.967, "holes": 0.892}, "r2scan_gap_at_one_k_point_ev": 1.385, "largest_force_left_ev_angstrom": 0.051, "structure_from_learned_potential": {"lattice_angstrom": [[9.567, 5.524, 0.0], [-9.567, 5.524, 0.0], [0.0, 0.0, 47.791]], "sites_fractional": [["Ga", 0.9991, 0.5026, 0.5801], ["Ga", 0.1656, 0.8395, 0.5861], ["Ga", 0.9942, 0.001, 0.5874], ["Ga", 0.1679, 0.3321, 0.5845], ["Ga", 0.3304, 0.6701, 0.5869], ["Ga", 0.3343, 0.1693, 0.5863], ["Ga", 0.497, 0.5048, 0.5872], ["Ga", 0.671, 0.8411, 0.5906], ["Ga", 0.5031, 0.0067, 0.5904], ["Ga", 0.6618, 0.3354, 0.587], ["Ga", 0.8314, 0.6709, 0.5877], ["Ga", 0.8318, 0.1701, 0.5887], ["N", 0.1649, 0.6712, 0.5728], ["N", 0.336, 0.0029, 0.5741], ["N", 0.1646, 0.1636, 0.573], ["N", 0.3311, 0.5044, 0.5731], ["N", 0.5001, 0.8372, 0.5759], ["N", 0.4986, 0.3384, 0.5731], ["N", 0.6645, 0.671, 0.5746], ["N", 0.8332, 0.0073, 0.5737], ["N", 0.6672, 0.1712, 0.5742], ["N", 0.8306, 0.501, 0.5738], ["N", 0.9981, 0.837, 0.5735], ["N", 0.0001, 0.3352, 0.5737], ["Ga", 0.1683, 0.6687, 0.5317], ["Ga", 0.335, 0.0008, 0.5332], ["Ga", 0.1662, 0.1649, 0.5325], ["Ga", 0.3339, 0.501, 0.5325], ["Ga", 0.5015, 0.835, 0.5342], ["Ga", 0.4996, 0.3341, 0.5326], ["Ga", 0.6661, 0.6679, 0.5336], ["Ga", 0.833, 0.0006, 0.5332], ["Ga", 0.6664, 0.1666, 0.5334], ["Ga", 0.8309, 0.5, 0.5322], ["Ga", 0.9996, 0.8341, 0.5328], ["Ga", 0.9992, 0.3313, 0.5321], ["N", 0.0, 0.5, 0.5194], ["N", 0.1667, 0.8333, 0.5194], ["N", 0.0, 0.0, 0.5194], ["N", 0.1667, 0.3333, 0.5194], ["N", 0.3333, 0.6667, 0.5194], ["N", 0.3333, 0.1667, 0.5194], ["N", 0.5, 0.5, 0.5194], ["N", 0.6667, 0.8333, 0.5194], ["N", 0.5, 0.0, 0.5194], ["N", 0.6667, 0.3333, 0.5194], ["N", 0.8333, 0.6667, 0.5194], ["N", 0.8333, 0.1667, 0.5194], ["Ga", 0.0, 0.5, 0.4784], ["Ga", 0.1667, 0.8333, 0.4784], ["Ga", 0.0, 0.0, 0.4784], ["Ga", 0.1667, 0.3333, 0.4784], ["Ga", 0.3333, 0.6667, 0.4784], ["Ga", 0.3333, 0.1667, 0.4784], ["Ga", 0.5, 0.5, 0.4784], ["Ga", 0.6667, 0.8333, 0.4784], ["Ga", 0.5, 0.0, 0.4784], ["Ga", 0.6667, 0.3333, 0.4784], ["Ga", 0.8333, 0.6667, 0.4784], ["Ga", 0.8333, 0.1667, 0.4784], ["N", 0.1667, 0.6667, 0.465], ["N", 0.3333, 1.0, 0.465], ["N", 0.1667, 0.1667, 0.465], ["N", 0.3333, 0.5, 0.465], ["N", 0.5, 0.8333, 0.465], ["N", 0.5, 0.3333, 0.465], ["N", 0.6667, 0.6667, 0.465], ["N", 0.8333, 1.0, 0.465], ["N", 0.6667, 0.1667, 0.465], ["N", 0.8333, 0.5, 0.465], ["N", 0.0, 0.8333, 0.465], ["N", 1.0, 0.3333, 0.465], ["Ga", 0.1667, 0.6667, 0.4241], ["Ga", 0.3333, 1.0, 0.4241], ["Ga", 0.1667, 0.1667, 0.4241], ["Ga", 0.3333, 0.5, 0.4241], ["Ga", 0.5, 0.8333, 0.4241], ["Ga", 0.5, 0.3333, 0.4241], ["Ga", 0.6667, 0.6667, 0.4241], ["Ga", 0.8333, 1.0, 0.4241], ["Ga", 0.6667, 0.1667, 0.4241], ["Ga", 0.8333, 0.5, 0.4241], ["Ga", 0.0, 0.8333, 0.4241], ["Ga", 1.0, 0.3333, 0.4241], ["N", 0.0, 0.5, 0.4107], ["N", 0.1667, 0.8333, 0.4107], ["N", 0.0, 0.0, 0.4107], ["N", 0.1667, 0.3333, 0.4107], ["N", 0.3333, 0.6667, 0.4107], ["N", 0.3333, 0.1667, 0.4107], ["N", 0.5, 0.5, 0.4107], ["N", 0.6667, 0.8333, 0.4107], ["N", 0.5, 0.0, 0.4107], ["N", 0.6667, 0.3333, 0.4107], ["N", 0.8333, 0.6667, 0.4107], ["N", 0.8333, 0.1667, 0.4107], ["Ga", 0.0, 0.5, 0.3697], ["Ga", 0.1667, 0.8333, 0.3697], ["Ga", 0.0, 0.0, 0.3697], ["Ga", 0.1667, 0.3333, 0.3697], ["Ga", 0.3333, 0.6667, 0.3697], ["Ga", 0.3333, 0.1667, 0.3697], ["Ga", 0.5, 0.5, 0.3697], ["Ga", 0.6667, 0.8333, 0.3697], ["Ga", 0.5, 0.0, 0.3697], ["Ga", 0.6667, 0.3333, 0.3697], ["Ga", 0.8333, 0.6667, 0.3697], ["Ga", 0.8333, 0.1667, 0.3697], ["N", 0.1667, 0.6667, 0.3563], ["N", 0.3333, 1.0, 0.3563], ["N", 0.1667, 0.1667, 0.3563], ["N", 0.3333, 0.5, 0.3563], ["N", 0.5, 0.8333, 0.3563], ["N", 0.5, 0.3333, 0.3563], ["N", 0.6667, 0.6667, 0.3563], ["N", 0.8333, 1.0, 0.3563], ["N", 0.6667, 0.1667, 0.3563], ["N", 0.8333, 0.5, 0.3563], ["N", 0.0, 0.8333, 0.3563], ["N", 1.0, 0.3333, 0.3563], ["H", 0.3333, 1.0, 0.335], ["H", 0.1667, 0.1667, 0.335], ["H", 0.3333, 0.5, 0.335], ["H", 0.5, 0.8333, 0.335], ["H", 0.6667, 0.6667, 0.335], ["H", 0.6667, 0.1667, 0.335], ["H", 0.8333, 0.5, 0.335], ["H", 0.0, 0.8333, 0.335], ["H", 1.0, 0.3333, 0.335], ["Ga", 0.0097, 0.4996, 0.9969], ["Ga", 0.1738, 0.8264, 0.0005], ["Ga", 0.0048, 0.9971, 0.999], ["Ga", 0.1729, 0.3338, 0.9986], ["Ga", 0.3367, 0.6633, 0.0014], ["Ga", 0.3355, 0.1602, 0.0003], ["Ga", 0.496, 0.4898, 0.9975], ["Ga", 0.6678, 0.8293, 0.0009], ["Ga", 0.511, 0.9967, 0.9986], ["Ga", 0.6651, 0.3238, 0.9997], ["Ga", 0.8356, 0.662, 0.0064], ["Ga", 0.8406, 0.1714, 0.0005], ["N", 0.1684, 0.6611, 0.0141], ["N", 0.3407, 0.9952, 0.0128], ["N", 0.1683, 0.1633, 0.0125], ["N", 0.3378, 0.4969, 0.0135], ["N", 0.5035, 0.8292, 0.0144], ["N", 0.5004, 0.329, 0.0135], ["N", 0.6657, 0.6577, 0.013], ["N", 0.8384, 0.999, 0.0121], ["N", 0.6715, 0.1629, 0.0143], ["N", 0.8378, 0.4947, 0.0115], ["N", 0.0043, 0.8303, 0.0134], ["N", 0.0076, 0.3356, 0.0133], ["Ga", 0.1665, 0.6653, 0.0544], ["Ga", 0.3354, 0.9998, 0.0539], ["Ga", 0.1671, 0.167, 0.0538], ["Ga", 0.3339, 0.4992, 0.0541], ["Ga", 0.5, 0.8334, 0.0546], ["Ga", 0.5, 0.3332, 0.054], ["Ga", 0.6643, 0.6648, 0.0547], ["Ga", 0.8343, 0.0005, 0.0538], ["Ga", 0.6668, 0.1655, 0.0544], ["Ga", 0.8342, 0.4969, 0.0542], ["Ga", 0.0022, 0.8348, 0.0549], ["Ga", 0.0016, 0.3343, 0.0539], ["N", 0.0, 0.5, 0.0677], ["N", 0.1667, 0.8333, 0.0677], ["N", 0.0, 0.0, 0.0677], ["N", 0.1667, 0.3333, 0.0677], ["N", 0.3333, 0.6667, 0.0677], ["N", 0.3333, 0.1667, 0.0677], ["N", 0.5, 0.5, 0.0677], ["N", 0.6667, 0.8333, 0.0677], ["N", 0.5, 0.0, 0.0677], ["N", 0.6667, 0.3333, 0.0677], ["N", 0.8333, 0.6667, 0.0677], ["N", 0.8333, 0.1667, 0.0677], ["Ga", 0.0, 0.5, 0.1087], ["Ga", 0.1667, 0.8333, 0.1087], ["Ga", 0.0, 0.0, 0.1087], ["Ga", 0.1667, 0.3333, 0.1087], ["Ga", 0.3333, 0.6667, 0.1087], ["Ga", 0.3333, 0.1667, 0.1087], ["Ga", 0.5, 0.5, 0.1087], ["Ga", 0.6667, 0.8333, 0.1087], ["Ga", 0.5, 0.0, 0.1087], ["Ga", 0.6667, 0.3333, 0.1087], ["Ga", 0.8333, 0.6667, 0.1087], ["Ga", 0.8333, 0.1667, 0.1087], ["N", 0.1667, 0.6667, 0.1221], ["N", 0.3333, 1.0, 0.1221], ["N", 0.1667, 0.1667, 0.1221], ["N", 0.3333, 0.5, 0.1221], ["N", 0.5, 0.8333, 0.1221], ["N", 0.5, 0.3333, 0.1221], ["N", 0.6667, 0.6667, 0.1221], ["N", 0.8333, 1.0, 0.1221], ["N", 0.6667, 0.1667, 0.1221], ["N", 0.8333, 0.5, 0.1221], ["N", 0.0, 0.8333, 0.1221], ["N", 1.0, 0.3333, 0.1221], ["Ga", 0.1667, 0.6667, 0.163], ["Ga", 0.3333, 1.0, 0.163], ["Ga", 0.1667, 0.1667, 0.163], ["Ga", 0.3333, 0.5, 0.163], ["Ga", 0.5, 0.8333, 0.163], ["Ga", 0.5, 0.3333, 0.163], ["Ga", 0.6667, 0.6667, 0.163], ["Ga", 0.8333, 1.0, 0.163], ["Ga", 0.6667, 0.1667, 0.163], ["Ga", 0.8333, 0.5, 0.163], ["Ga", 0.0, 0.8333, 0.163], ["Ga", 1.0, 0.3333, 0.163], ["N", 0.0, 0.5, 0.1764], ["N", 0.1667, 0.8333, 0.1764], ["N", 0.0, 0.0, 0.1764], ["N", 0.1667, 0.3333, 0.1764], ["N", 0.3333, 0.6667, 0.1764], ["N", 0.3333, 0.1667, 0.1764], ["N", 0.5, 0.5, 0.1764], ["N", 0.6667, 0.8333, 0.1764], ["N", 0.5, 0.0, 0.1764], ["N", 0.6667, 0.3333, 0.1764], ["N", 0.8333, 0.6667, 0.1764], ["N", 0.8333, 0.1667, 0.1764], ["Ga", 0.0, 0.5, 0.2174], ["Ga", 0.1667, 0.8333, 0.2174], ["Ga", 0.0, 0.0, 0.2174], ["Ga", 0.1667, 0.3333, 0.2174], ["Ga", 0.3333, 0.6667, 0.2174], ["Ga", 0.3333, 0.1667, 0.2174], ["Ga", 0.5, 0.5, 0.2174], ["Ga", 0.6667, 0.8333, 0.2174], ["Ga", 0.5, 0.0, 0.2174], ["Ga", 0.6667, 0.3333, 0.2174], ["Ga", 0.8333, 0.6667, 0.2174], ["Ga", 0.8333, 0.1667, 0.2174], ["N", 0.1667, 0.6667, 0.2308], ["N", 0.3333, 1.0, 0.2308], ["N", 0.1667, 0.1667, 0.2308], ["N", 0.3333, 0.5, 0.2308], ["N", 0.5, 0.8333, 0.2308], ["N", 0.5, 0.3333, 0.2308], ["N", 0.6667, 0.6667, 0.2308], ["N", 0.8333, 1.0, 0.2308], ["N", 0.6667, 0.1667, 0.2308], ["N", 0.8333, 0.5, 0.2308], ["N", 0.0, 0.8333, 0.2308], ["N", 1.0, 0.3333, 0.2308], ["H", 0.3333, 1.0, 0.2521], ["H", 0.1667, 0.1667, 0.2521], ["H", 0.3333, 0.5, 0.2521], ["H", 0.5, 0.8333, 0.2521], ["H", 0.6667, 0.6667, 0.2521], ["H", 0.6667, 0.1667, 0.2521], ["H", 0.8333, 0.5, 0.2521], ["H", 0.0, 0.8333, 0.2521], ["H", 1.0, 0.3333, 0.2521], ["Ga", 0.9238, 0.259, 0.6613], ["O", 0.1157, 0.7098, 0.9097], ["Ga", 0.3678, 0.0286, 0.7753], ["O", 0.3711, 0.2053, 0.7727], ["Ga", 0.1811, 0.9684, 0.9456], ["Ga", 0.6565, 0.1884, 0.6434], ["O", 0.9441, 0.8574, 0.6714], ["O", 0.4015, 0.8128, 0.673], ["O", 0.0455, 0.4826, 0.8668], ["O", 0.2864, 0.6417, 0.625], ["O", 0.7929, 0.7709, 0.7316], ["O", 0.2309, 0.99, 0.909], ["O", 0.4909, 0.7319, 0.7242], ["Ga", 0.3165, 0.7028, 0.739], ["O", 0.5156, 0.0312, 0.6282], ["O", 0.2079, 0.6213, 0.7075], ["Ga", 0.6516, 0.6964, 0.8969], ["O", 0.9322, 0.4939, 0.7187], ["O", 0.7574, 0.8662, 0.8764], ["Ga", 0.3843, 0.9373, 0.6996], ["O", 0.1379, 0.2259, 0.768], ["Ga", 0.2158, 0.1458, 0.8921], ["O", 0.8225, 0.4482, 0.8894], ["Ga", 0.3705, 0.8559, 0.8355], ["O", 0.3813, 0.012, 0.8153], ["Ga", 0.4884, 0.4984, 0.8488], ["O", 0.9025, 0.7366, 0.7829], ["O", 0.7501, 0.0243, 0.7345], ["Ga", 0.4902, 0.292, 0.9458], ["O", 0.4395, 0.9731, 0.8688], ["O", 0.8583, 0.2144, 0.9626], ["O", 0.3406, 0.6726, 0.9633], ["Ga", 0.2354, 0.5643, 0.8772], ["O", 0.185, 0.5326, 0.7579], ["O", 0.2491, 0.7388, 0.8638], ["O", 0.793, 0.145, 0.8674], ["O", 0.8241, 0.7572, 0.9171], ["O", 0.2474, 0.0999, 0.8583], ["O", 0.3944, 0.4974, 0.7837], ["O", 0.1763, 0.157, 0.6775], ["O", 0.7803, 0.5577, 0.6864], ["O", 0.1689, 0.9584, 0.7671], ["O", 0.8866, 0.0849, 0.6762], ["Ga", 0.1296, 0.9802, 0.698], ["Ga", 0.5008, 0.7977, 0.9423], ["O", 0.6657, 0.7987, 0.9632], ["O", 0.1622, 0.8329, 0.6246], ["Al", 0.2004, 0.1221, 0.7537], ["O", 0.215, 0.5295, 0.9169], ["O", 0.998, 0.015, 0.6266], ["Al", 0.8558, 0.0596, 0.892], ["O", 0.0458, 0.5168, 0.9584], ["Ga", 0.9277, 0.107, 0.7164], ["Ga", 0.0297, 0.3509, 0.9421], ["Ga", 0.9895, 0.7519, 0.6457], ["O", 0.3695, 0.822, 0.9213], ["Ga", 0.3442, 0.2736, 0.6992], ["Ga", 0.8295, 0.8865, 0.9421], ["O", 0.1744, 0.8143, 0.9621], ["Ga", 0.2889, 0.4873, 0.6408], ["O", 0.686, 0.7907, 0.679], ["Al", 0.2852, 0.8615, 0.8942], ["O", 0.591, 0.2534, 0.8591], ["O", 0.6334, 0.755, 0.7764], ["O", 0.6408, 0.4541, 0.7802], ["O", 0.4616, 0.4804, 0.6255], ["Ga", 0.6309, 0.1083, 0.7319], ["Ga", 0.4103, 0.1572, 0.842], ["Ga", 0.7224, 0.6506, 0.7897], ["Ga", 0.8954, 0.3288, 0.8828], ["O", 0.5638, 0.0637, 0.6971], ["O", 0.0454, 0.7954, 0.718], ["Al", 0.7056, 0.1133, 0.9418], ["O", 0.2899, 0.1188, 0.7213], ["O", 0.4425, 0.3361, 0.8289], ["Ga", 0.0585, 0.6536, 0.7012], ["Ga", 0.6933, 0.3278, 0.7668], ["O", 0.5667, 0.1231, 0.7673], ["Al", 0.4876, 0.3451, 0.6402], ["O", 0.5987, 0.6247, 0.8203], ["O", 0.0633, 0.6514, 0.6629], ["O", 0.6775, 0.3008, 0.7279], ["O", 0.6611, 0.1708, 0.9125], ["O", 0.78, 0.2951, 0.6727], ["Ga", 0.7924, 0.7184, 0.6954], ["Ga", 0.4969, 0.723, 0.6838], ["Ga", 0.1931, 0.4454, 0.6991], ["O", 0.8367, 0.6682, 0.6249], ["Ga", 0.2462, 0.4027, 0.7591], ["O", 0.5095, 0.312, 0.9095], ["O", 0.0157, 0.3012, 0.7202], ["Ga", 0.6124, 0.1139, 0.8773], ["O", 0.176, 0.3485, 0.9602], ["O", 0.6324, 0.283, 0.9631], ["O", 0.4613, 0.4405, 0.9597], ["O", 0.5671, 0.9813, 0.9624], ["O", 0.9643, 0.7421, 0.8627], ["O", 0.8654, 0.3563, 0.7746], ["Ga", 0.9231, 0.8532, 0.8817], ["Al", 0.2016, 0.6728, 0.9388], ["Ga", 0.2526, 0.7694, 0.6497], ["O", 0.3684, 0.5386, 0.6754], ["O", 0.3583, 0.8856, 0.7396], ["O", 0.3008, 0.3921, 0.7212], ["O", 0.6236, 0.5392, 0.8758], ["O", 0.0065, 0.964, 0.9598], ["O", 0.0276, 0.0212, 0.7284], ["Al", 0.4904, 0.6715, 0.8004], ["O", 0.1715, 0.3172, 0.6229], ["Al", 0.7703, 0.4067, 0.6993], ["O", 0.9583, 0.254, 0.9093], ["Ga", 0.3339, 0.4568, 0.932], ["Ga", 0.988, 0.415, 0.7467], ["Al", 0.831, 0.925, 0.6538], ["Ga", 0.4535, 0.3683, 0.7914], ["Ga", 0.9851, 0.8341, 0.7517], ["O", 0.3224, 0.1363, 0.9616], ["O", 0.1023, 0.3998, 0.6654], ["O", 0.7112, 0.8805, 0.6267], ["O", 0.8293, 0.2125, 0.6265], ["Ga", 0.9961, 0.6175, 0.8805], ["O", 0.6285, 0.3287, 0.6257], ["O", 0.2393, 0.9189, 0.6787], ["Ga", 0.1649, 0.1577, 0.6398], ["O", 0.5006, 0.6538, 0.9188], ["O", 0.3352, 0.1899, 0.6252], ["O", 0.7644, 0.9966, 0.925], ["Al", 0.6409, 0.3891, 0.8858], ["O", 0.2643, 0.3115, 0.9072], ["O", 0.3646, 0.5527, 0.8563], ["O", 0.4884, 0.3321, 0.676], ["O", 0.0104, 0.041, 0.8916], ["Ga", 0.668, 0.829, 0.7412], ["O", 0.4177, 0.771, 0.809]]}, "structure_after_r2scan": {"lattice_angstrom": [[9.567, 5.524, 0.0], [-9.567, 5.524, 0.0], [0.0, 0.0, 47.791]], "sites_fractional": [["Ga", 0.9987, 0.5032, 0.5805], ["Ga", 0.1646, 0.8402, 0.5864], ["Ga", 0.9937, 0.0023, 0.5876], ["Ga", 0.1676, 0.3332, 0.5848], ["Ga", 0.3297, 0.6713, 0.5872], ["Ga", 0.3336, 0.1699, 0.5867], ["Ga", 0.4963, 0.5056, 0.5875], ["Ga", 0.6705, 0.8419, 0.5907], ["Ga", 0.5027, 0.0075, 0.5904], ["Ga", 0.6612, 0.3363, 0.5873], ["Ga", 0.8311, 0.6717, 0.5877], ["Ga", 0.8312, 0.1713, 0.589], ["N", 0.1644, 0.6722, 0.5729], ["N", 0.3354, 0.0038, 0.5743], ["N", 0.1645, 0.165, 0.5731], ["N", 0.3307, 0.5055, 0.5733], ["N", 0.4997, 0.8379, 0.5759], ["N", 0.4978, 0.339, 0.5732], ["N", 0.6639, 0.6717, 0.5747], ["N", 0.8328, 0.0083, 0.5738], ["N", 0.6669, 0.1724, 0.5742], ["N", 0.8301, 0.5016, 0.5739], ["N", 0.9977, 0.8383, 0.5735], ["N", 0.9997, 0.3357, 0.5737], ["Ga", 0.1683, 0.6689, 0.5319], ["Ga", 0.3349, 0.001, 0.5334], ["Ga", 0.1662, 0.1651, 0.5326], ["Ga", 0.3339, 0.5012, 0.5327], ["Ga", 0.5014, 0.8351, 0.5343], ["Ga", 0.4995, 0.3342, 0.5328], ["Ga", 0.6659, 0.668, 0.5337], ["Ga", 0.833, 0.0008, 0.5334], ["Ga", 0.6664, 0.1667, 0.5335], ["Ga", 0.8308, 0.5, 0.5323], ["Ga", 0.9996, 0.8344, 0.533], ["Ga", 0.9991, 0.3313, 0.5322], ["N", 0.0, 0.5, 0.5194], ["N", 0.1667, 0.8333, 0.5194], ["N", 0.0, 0.0, 0.5194], ["N", 0.1667, 0.3333, 0.5194], ["N", 0.3333, 0.6667, 0.5194], ["N", 0.3333, 0.1667, 0.5194], ["N", 0.5, 0.5, 0.5194], ["N", 0.6667, 0.8333, 0.5194], ["N", 0.5, 0.0, 0.5194], ["N", 0.6667, 0.3333, 0.5194], ["N", 0.8333, 0.6667, 0.5194], ["N", 0.8333, 0.1667, 0.5194], ["Ga", 0.0, 0.5, 0.4784], ["Ga", 0.1667, 0.8333, 0.4784], ["Ga", 0.0, 0.0, 0.4784], ["Ga", 0.1667, 0.3333, 0.4784], ["Ga", 0.3333, 0.6667, 0.4784], ["Ga", 0.3333, 0.1667, 0.4784], ["Ga", 0.5, 0.5, 0.4784], ["Ga", 0.6667, 0.8333, 0.4784], ["Ga", 0.5, 0.0, 0.4784], ["Ga", 0.6667, 0.3333, 0.4784], ["Ga", 0.8333, 0.6667, 0.4784], ["Ga", 0.8333, 0.1667, 0.4784], ["N", 0.1667, 0.6667, 0.465], ["N", 0.3333, 1.0, 0.465], ["N", 0.1667, 0.1667, 0.465], ["N", 0.3333, 0.5, 0.465], ["N", 0.5, 0.8333, 0.465], ["N", 0.5, 0.3333, 0.465], ["N", 0.6667, 0.6667, 0.465], ["N", 0.8333, 1.0, 0.465], ["N", 0.6667, 0.1667, 0.465], ["N", 0.8333, 0.5, 0.465], ["N", 0.0, 0.8333, 0.465], ["N", 1.0, 0.3333, 0.465], ["Ga", 0.1667, 0.6667, 0.4241], ["Ga", 0.3333, 1.0, 0.4241], ["Ga", 0.1667, 0.1667, 0.4241], ["Ga", 0.3333, 0.5, 0.4241], ["Ga", 0.5, 0.8333, 0.4241], ["Ga", 0.5, 0.3333, 0.4241], ["Ga", 0.6667, 0.6667, 0.4241], ["Ga", 0.8333, 1.0, 0.4241], ["Ga", 0.6667, 0.1667, 0.4241], ["Ga", 0.8333, 0.5, 0.4241], ["Ga", 0.0, 0.8333, 0.4241], ["Ga", 1.0, 0.3333, 0.4241], ["N", 0.0, 0.5, 0.4107], ["N", 0.1667, 0.8333, 0.4107], ["N", 0.0, 0.0, 0.4107], ["N", 0.1667, 0.3333, 0.4107], ["N", 0.3333, 0.6667, 0.4107], ["N", 0.3333, 0.1667, 0.4107], ["N", 0.5, 0.5, 0.4107], ["N", 0.6667, 0.8333, 0.4107], ["N", 0.5, 0.0, 0.4107], ["N", 0.6667, 0.3333, 0.4107], ["N", 0.8333, 0.6667, 0.4107], ["N", 0.8333, 0.1667, 0.4107], ["Ga", 0.0, 0.5, 0.3697], ["Ga", 0.1667, 0.8333, 0.3697], ["Ga", 0.0, 0.0, 0.3697], ["Ga", 0.1667, 0.3333, 0.3697], ["Ga", 0.3333, 0.6667, 0.3697], ["Ga", 0.3333, 0.1667, 0.3697], ["Ga", 0.5, 0.5, 0.3697], ["Ga", 0.6667, 0.8333, 0.3697], ["Ga", 0.5, 0.0, 0.3697], ["Ga", 0.6667, 0.3333, 0.3697], ["Ga", 0.8333, 0.6667, 0.3697], ["Ga", 0.8333, 0.1667, 0.3697], ["N", 0.1667, 0.6667, 0.3563], ["N", 0.3333, 1.0, 0.3563], ["N", 0.1667, 0.1667, 0.3563], ["N", 0.3333, 0.5, 0.3563], ["N", 0.5, 0.8333, 0.3563], ["N", 0.5, 0.3333, 0.3563], ["N", 0.6667, 0.6667, 0.3563], ["N", 0.8333, 1.0, 0.3563], ["N", 0.6667, 0.1667, 0.3563], ["N", 0.8333, 0.5, 0.3563], ["N", 0.0, 0.8333, 0.3563], ["N", 1.0, 0.3333, 0.3563], ["H", 0.3333, 1.0, 0.335], ["H", 0.1667, 0.1667, 0.335], ["H", 0.3333, 0.5, 0.335], ["H", 0.5, 0.8333, 0.335], ["H", 0.6667, 0.6667, 0.335], ["H", 0.6667, 0.1667, 0.335], ["H", 0.8333, 0.5, 0.335], ["H", 0.0, 0.8333, 0.335], ["H", 1.0, 0.3333, 0.335], ["Ga", 0.0076, 0.4989, 0.997], ["Ga", 0.1717, 0.8258, 0.0004], ["Ga", 0.0022, 0.9964, 0.9989], ["Ga", 0.1708, 0.3331, 0.9982], ["Ga", 0.3344, 0.6629, 0.0012], ["Ga", 0.3334, 0.1593, 0.0001], ["Ga", 0.4942, 0.4889, 0.9972], ["Ga", 0.6654, 0.8281, 0.0008], ["Ga", 0.5095, 0.9962, 0.9986], ["Ga", 0.6629, 0.3234, 0.9995], ["Ga", 0.8345, 0.6619, 0.0063], ["Ga", 0.8388, 0.1711, 0.0002], ["N", 0.1665, 0.6608, 0.0142], ["N", 0.3392, 0.9947, 0.0128], ["N", 0.1665, 0.1628, 0.0124], ["N", 0.336, 0.4964, 0.0132], ["N", 0.5017, 0.8288, 0.0144], ["N", 0.4982, 0.3283, 0.0135], ["N", 0.6641, 0.6569, 0.013], ["N", 0.8362, 0.9983, 0.0121], ["N", 0.6699, 0.1627, 0.0142], ["N", 0.8361, 0.494, 0.0116], ["N", 0.0033, 0.8305, 0.0134], ["N", 0.0062, 0.3351, 0.0132], ["Ga", 0.1664, 0.6654, 0.0543], ["Ga", 0.3353, 0.9998, 0.0537], ["Ga", 0.1669, 0.1671, 0.0536], ["Ga", 0.3336, 0.4991, 0.0538], ["Ga", 0.4997, 0.8333, 0.0545], ["Ga", 0.4996, 0.3331, 0.0538], ["Ga", 0.664, 0.6646, 0.0545], ["Ga", 0.834, 0.0005, 0.0536], ["Ga", 0.6666, 0.1654, 0.0542], ["Ga", 0.8341, 0.4968, 0.0541], ["Ga", 0.0021, 0.8349, 0.0548], ["Ga", 0.0016, 0.3342, 0.0537], ["N", 0.0, 0.5, 0.0677], ["N", 0.1667, 0.8333, 0.0677], ["N", 0.0, 0.0, 0.0677], ["N", 0.1667, 0.3333, 0.0677], ["N", 0.3333, 0.6667, 0.0677], ["N", 0.3333, 0.1667, 0.0677], ["N", 0.5, 0.5, 0.0677], ["N", 0.6667, 0.8333, 0.0677], ["N", 0.5, 0.0, 0.0677], ["N", 0.6667, 0.3333, 0.0677], ["N", 0.8333, 0.6667, 0.0677], ["N", 0.8333, 0.1667, 0.0677], ["Ga", 0.0, 0.5, 0.1087], ["Ga", 0.1667, 0.8333, 0.1087], ["Ga", 0.0, 0.0, 0.1087], ["Ga", 0.1667, 0.3333, 0.1087], ["Ga", 0.3333, 0.6667, 0.1087], ["Ga", 0.3333, 0.1667, 0.1087], ["Ga", 0.5, 0.5, 0.1087], ["Ga", 0.6667, 0.8333, 0.1087], ["Ga", 0.5, 0.0, 0.1087], ["Ga", 0.6667, 0.3333, 0.1087], ["Ga", 0.8333, 0.6667, 0.1087], ["Ga", 0.8333, 0.1667, 0.1087], ["N", 0.1667, 0.6667, 0.1221], ["N", 0.3333, 1.0, 0.1221], ["N", 0.1667, 0.1667, 0.1221], ["N", 0.3333, 0.5, 0.1221], ["N", 0.5, 0.8333, 0.1221], ["N", 0.5, 0.3333, 0.1221], ["N", 0.6667, 0.6667, 0.1221], ["N", 0.8333, 1.0, 0.1221], ["N", 0.6667, 0.1667, 0.1221], ["N", 0.8333, 0.5, 0.1221], ["N", 0.0, 0.8333, 0.1221], ["N", 1.0, 0.3333, 0.1221], ["Ga", 0.1667, 0.6667, 0.163], ["Ga", 0.3333, 1.0, 0.163], ["Ga", 0.1667, 0.1667, 0.163], ["Ga", 0.3333, 0.5, 0.163], ["Ga", 0.5, 0.8333, 0.163], ["Ga", 0.5, 0.3333, 0.163], ["Ga", 0.6667, 0.6667, 0.163], ["Ga", 0.8333, 1.0, 0.163], ["Ga", 0.6667, 0.1667, 0.163], ["Ga", 0.8333, 0.5, 0.163], ["Ga", 0.0, 0.8333, 0.163], ["Ga", 1.0, 0.3333, 0.163], ["N", 0.0, 0.5, 0.1764], ["N", 0.1667, 0.8333, 0.1764], ["N", 0.0, 0.0, 0.1764], ["N", 0.1667, 0.3333, 0.1764], ["N", 0.3333, 0.6667, 0.1764], ["N", 0.3333, 0.1667, 0.1764], ["N", 0.5, 0.5, 0.1764], ["N", 0.6667, 0.8333, 0.1764], ["N", 0.5, 0.0, 0.1764], ["N", 0.6667, 0.3333, 0.1764], ["N", 0.8333, 0.6667, 0.1764], ["N", 0.8333, 0.1667, 0.1764], ["Ga", 0.0, 0.5, 0.2174], ["Ga", 0.1667, 0.8333, 0.2174], ["Ga", 0.0, 0.0, 0.2174], ["Ga", 0.1667, 0.3333, 0.2174], ["Ga", 0.3333, 0.6667, 0.2174], ["Ga", 0.3333, 0.1667, 0.2174], ["Ga", 0.5, 0.5, 0.2174], ["Ga", 0.6667, 0.8333, 0.2174], ["Ga", 0.5, 0.0, 0.2174], ["Ga", 0.6667, 0.3333, 0.2174], ["Ga", 0.8333, 0.6667, 0.2174], ["Ga", 0.8333, 0.1667, 0.2174], ["N", 0.1667, 0.6667, 0.2308], ["N", 0.3333, 1.0, 0.2308], ["N", 0.1667, 0.1667, 0.2308], ["N", 0.3333, 0.5, 0.2308], ["N", 0.5, 0.8333, 0.2308], ["N", 0.5, 0.3333, 0.2308], ["N", 0.6667, 0.6667, 0.2308], ["N", 0.8333, 1.0, 0.2308], ["N", 0.6667, 0.1667, 0.2308], ["N", 0.8333, 0.5, 0.2308], ["N", 0.0, 0.8333, 0.2308], ["N", 1.0, 0.3333, 0.2308], ["H", 0.3333, 1.0, 0.2521], ["H", 0.1667, 0.1667, 0.2521], ["H", 0.3333, 0.5, 0.2521], ["H", 0.5, 0.8333, 0.2521], ["H", 0.6667, 0.6667, 0.2521], ["H", 0.6667, 0.1667, 0.2521], ["H", 0.8333, 0.5, 0.2521], ["H", 0.0, 0.8333, 0.2521], ["H", 1.0, 0.3333, 0.2521], ["Ga", 0.9209, 0.2615, 0.6617], ["O", 0.1069, 0.7064, 0.9098], ["Ga", 0.3602, 0.0294, 0.7757], ["O", 0.3625, 0.2053, 0.7732], ["Ga", 0.174, 0.9664, 0.9455], ["Ga", 0.6541, 0.1897, 0.6437], ["O", 0.9395, 0.8595, 0.6715], ["O", 0.3978, 0.8162, 0.6735], ["O", 0.037, 0.48, 0.8669], ["O", 0.2842, 0.6445, 0.6252], ["O", 0.7871, 0.7731, 0.732], ["O", 0.2215, 0.9868, 0.9088], ["O", 0.4863, 0.7359, 0.7248], ["Ga", 0.3114, 0.7044, 0.7397], ["O", 0.5143, 0.0323, 0.6282], ["O", 0.2043, 0.6241, 0.7079], ["Ga", 0.6438, 0.6946, 0.8968], ["O", 0.9279, 0.4971, 0.7188], ["O", 0.7488, 0.8638, 0.8762], ["Ga", 0.3789, 0.9393, 0.7004], ["O", 0.1294, 0.227, 0.7678], ["Ga", 0.2066, 0.1432, 0.8919], ["O", 0.813, 0.4454, 0.8893], ["Ga", 0.36, 0.8538, 0.8356], ["O", 0.3727, 0.0106, 0.8153], ["Ga", 0.4793, 0.497, 0.8492], ["O", 0.8944, 0.7354, 0.783], ["O", 0.7456, 0.0275, 0.735], ["Ga", 0.4848, 0.2893, 0.9455], ["O", 0.4294, 0.97, 0.8689], ["O", 0.8546, 0.2124, 0.9625], ["O", 0.335, 0.6732, 0.9633], ["Ga", 0.2258, 0.562, 0.8772], ["O", 0.1788, 0.5343, 0.7581], ["O", 0.2386, 0.7362, 0.8638], ["O", 0.7827, 0.1414, 0.8676], ["O", 0.8166, 0.7545, 0.9167], ["O", 0.2377, 0.0966, 0.858], ["O", 0.3878, 0.498, 0.784], ["O", 0.1723, 0.1598, 0.6778], ["O", 0.774, 0.5598, 0.6865], ["O", 0.1602, 0.9588, 0.7675], ["O", 0.8822, 0.0871, 0.6765], ["Ga", 0.1247, 0.9828, 0.6986], ["Ga", 0.4941, 0.7967, 0.942], ["O", 0.6602, 0.7964, 0.9632], ["O", 0.1597, 0.8352, 0.6248], ["Al", 0.1927, 0.1228, 0.7541], ["O", 0.206, 0.5259, 0.917], ["O", 0.9966, 0.0173, 0.6267], ["Al", 0.8475, 0.0571, 0.8918], ["O", 0.0415, 0.5154, 0.9586], ["Ga", 0.9227, 0.1097, 0.7168], ["Ga", 0.0263, 0.3512, 0.9415], ["Ga", 0.9861, 0.7541, 0.646], ["O", 0.3614, 0.8197, 0.9211], ["Ga", 0.339, 0.276, 0.6997], ["Ga", 0.823, 0.8834, 0.942], ["O", 0.1685, 0.8127, 0.962], ["Ga", 0.2864, 0.4903, 0.6413], ["O", 0.682, 0.7944, 0.6795], ["Al", 0.2757, 0.8587, 0.8942], ["O", 0.5816, 0.2504, 0.8592], ["O", 0.6267, 0.7561, 0.7769], ["O", 0.6336, 0.4546, 0.7807], ["O", 0.4599, 0.4816, 0.6258], ["Ga", 0.627, 0.1124, 0.7323], ["Ga", 0.4013, 0.1555, 0.842], ["Ga", 0.7146, 0.6511, 0.7903], ["Ga", 0.8857, 0.3259, 0.8825], ["O", 0.5582, 0.0659, 0.6977], ["O", 0.0389, 0.7973, 0.7183], ["Al", 0.7022, 0.1109, 0.9415], ["O", 0.2844, 0.1211, 0.7217], ["O", 0.4323, 0.3346, 0.8293], ["Ga", 0.0554, 0.6571, 0.7018], ["Ga", 0.6869, 0.3301, 0.767], ["O", 0.5599, 0.1264, 0.7674], ["Al", 0.4852, 0.3463, 0.6406], ["O", 0.5909, 0.624, 0.8208], ["O", 0.0605, 0.6548, 0.6634], ["O", 0.6732, 0.3045, 0.7279], ["O", 0.6508, 0.1652, 0.9129], ["O", 0.7765, 0.2969, 0.673], ["Ga", 0.7882, 0.7212, 0.6957], ["Ga", 0.4933, 0.7268, 0.6845], ["Ga", 0.189, 0.4489, 0.6993], ["O", 0.8354, 0.6679, 0.6248], ["Ga", 0.2398, 0.4041, 0.7595], ["O", 0.5004, 0.3056, 0.9092], ["O", 0.0097, 0.3038, 0.72], ["Ga", 0.6023, 0.1107, 0.8776], ["O", 0.1716, 0.3466, 0.9599], ["O", 0.6276, 0.2829, 0.9631], ["O", 0.4571, 0.4388, 0.9594], ["O", 0.5634, 0.9799, 0.9623], ["O", 0.9561, 0.7398, 0.8626], ["O", 0.8593, 0.3584, 0.7743], ["Ga", 0.915, 0.8512, 0.8815], ["Al", 0.1948, 0.6711, 0.9388], ["Ga", 0.2496, 0.773, 0.6502], ["O", 0.3661, 0.5426, 0.6758], ["O", 0.3497, 0.8859, 0.7403], ["O", 0.2958, 0.395, 0.7215], ["O", 0.6141, 0.5364, 0.8761], ["O", 0.0003, 0.9619, 0.9597], ["O", 0.0218, 0.0233, 0.7284], ["Al", 0.4834, 0.6719, 0.8009], ["O", 0.1711, 0.32, 0.6232], ["Al", 0.7664, 0.41, 0.6994], ["O", 0.9487, 0.252, 0.9092], ["Ga", 0.3287, 0.4547, 0.9314], ["Ga", 0.9826, 0.417, 0.7467], ["Al", 0.8267, 0.9275, 0.6544], ["Ga", 0.4465, 0.3687, 0.7919], ["Ga", 0.9778, 0.8345, 0.7522], ["O", 0.3169, 0.134, 0.9615], ["O", 0.0996, 0.4026, 0.6654], ["O", 0.7093, 0.8812, 0.6268], ["O", 0.8274, 0.2146, 0.6266], ["Ga", 0.9868, 0.6146, 0.8804], ["O", 0.6255, 0.3291, 0.6258], ["O", 0.2349, 0.922, 0.6792], ["Ga", 0.1626, 0.1597, 0.6401], ["O", 0.4928, 0.6514, 0.9188], ["O", 0.3328, 0.1916, 0.6254], ["O", 0.7581, 0.9933, 0.9248], ["Al", 0.6319, 0.3866, 0.8856], ["O", 0.2584, 0.311, 0.9064], ["O", 0.3561, 0.5522, 0.8564], ["O", 0.4828, 0.3326, 0.6763], ["O", 0.0021, 0.039, 0.8916], ["Ga", 0.6636, 0.8323, 0.7419], ["O", 0.408, 0.7696, 0.8091]]}, "definitions": "The barrier for holes is the channel's valence edge less the insulator's, and that for electrons is the insulator's conduction edge less the channel's. By our own rule, the glass's valence edge passes over one filled level for every 20 anions, which in oxides usually puts it 0.2 to 0.7 eV under the highest, and with nitrogen can put it further. Its conduction edge passes over up to as many empty levels that are spread over fewer than ten atoms.", "run_times": ["r²SCAN and HSE06 on the channel's crystal (4 atoms): 11 s on 16 vCPUs (Intel Xeon).", "melt, quench and vibrations of the glass with PET-MAD, 6 runs (125 atoms): 2,249 to 2,821 s each on 4 vCPUs (AMD EPYC).", "r²SCAN relaxation of the glass in the DFT code, 6 runs (125 atoms): 115 to 425 s each on 16 vCPUs (AMD EPYC, Intel Xeon).", "levels of the glass in the DFT code, once with HSE06 and twice with dielectric-dependent PBE0, 6 runs (125 atoms): 427 to 849 s each on 16 vCPUs (AMD EPYC, Intel Xeon).", "melt and quench of the insulator on the channel with PET-MAD, 10 runs (302 atoms): 1,309 to 2,416 s each on 16 vCPUs (AMD EPYC, Intel Xeon).", "r²SCAN relaxation of the stack in the DFT code, 10 runs (392 atoms): 257 to 1,077 s each on 16 vCPUs (AMD EPYC, Intel Xeon)."]}